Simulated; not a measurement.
{"series": "Wet etching of Ge(OGeH₃)₃–GeH₃, with 3 further water molecules", "what_changes": "the etchant", "about": "These values are gathered from the members' own records, and the series may have further members that aren't given here. A pair of members is compared in the methods that have both. The methods disagree on it if two put it in opposite orders, each by more than any stated margin, and it's otherwise too close to tell if one is within that margin. Signs are counted likewise. A percentage is null where the mean size is within the margin. Agreement between methods doesn't show that they're right.", "quantities": [{"quantity": "the free-energy barrier at 25 °C, in kJ/mol, as the largest rise from the separate reactants, their complex or an intermediate", "methods_and_checks": ["Each cluster is a free molecule, whose name gives the bond that breaks after a dash, or as atoms 1 and 2 of its SMILES, and one step's rate isn't a film's etch rate. The functionals' values are def2-TZVPD single points by PySCF 2.15.1, in SMD water unless another continuum is named, on B3LYP-D4's structures, which a learned potential proposed, and with B3LYP-D4's vibrations. Any CCSD(T) is Psi4 1.11's DLPNO, with MP2's correction to the basis limit and ωB97M-V's solvation. The separate reactants are the cluster alone, and the etchant with its waters, each at 1 mol/L but for water, which is pure. Every method's barrier is along the path whose top is the lowest found by ωB97M-V, though it may start from a minimum beside that path, and every method's highest free energy is on that same path, which needn't be the lowest by the other methods. These calculations missed their check against measurements. ωB97M-V's barriers are 13 kJ/mol (17%) off on average for molecules in water, and order 49 of 53 clearly different pairs rightly, but its differences are about as far off as the measured ones are large. Against films' etch rates it's 27 kJ/mol (30%) off for Si, Ge and their compounds, and 44 (54%) too low for metals' oxides. It orders only 24 of 35 clear pairs of films rightly, and wrongly makes nitride faster than silica in dilute HF, and Ge slower than Si in H₂O₂.", {"for": ["OH⁻"], "about": "Water's own path also runs in such a bath, so a barrier above water's doesn't mean that this etchant slows the step."}, {"for": ["H₂O₂, as an oxidant", "HO₂⁻, as an oxidant", "peracetic acid, as an oxidant"], "about": "In our oxidations by peroxides, ωB97M-V is on average 14 kJ/mol (about 12% of the barrier) above CCSD(T) at 100 highest saddles whose O–O is over 1.7 Å, by up to 49, but on average level with it at 292 shorter ones. So a barrier with a long O–O is probably too high, and its choice between two mechanisms with unlike O–O lengths is unreliable."}, {"for": ["H₂O₂, as an oxidant", "HO₂⁻, as an oxidant", "peracetic acid, as an oxidant"], "about": "The products' complex is the lowest oxidised form that was found, which may lie further steps beyond the last saddle."}], "members": [{"member": "water", "note": "Associative.", "ωB97M-V": 155.4, "PBE0-D3(BJ)": 150.2, "r²SCAN-D4": 142.5, "LC-ωPBE-D3(BJ)": 167.8, "ωB97M-V in C-PCM": 167.6}, {"member": "OH⁻", "note": "Associative.", "ωB97M-V": 75.0, "PBE0-D3(BJ)": 78.4, "r²SCAN-D4": 71.8, "LC-ωPBE-D3(BJ)": 92.6, "ωB97M-V in C-PCM": 68.3}, {"member": "HF", "note": "Associative.", "ωB97M-V": 156.8, "PBE0-D3(BJ)": 157.5, "r²SCAN-D4": 150.2, "LC-ωPBE-D3(BJ)": 171.1, "ωB97M-V in C-PCM": 170.5}, {"member": "F⁻", "note": "Associative. Its record lists a doubt.", "ωB97M-V": 130.4, "PBE0-D3(BJ)": 140.4, "r²SCAN-D4": 133.0, "LC-ωPBE-D3(BJ)": 155.0, "ωB97M-V in C-PCM": 129.6}, {"member": "HF₂⁻", "note": "Associative. Its record lists a doubt.", "ωB97M-V": 148.7, "PBE0-D3(BJ)": 153.0, "r²SCAN-D4": 145.7, "LC-ωPBE-D3(BJ)": 170.3, "ωB97M-V in C-PCM": 152.4}, {"member": "H₂O₂, as an oxidant", "note": "Oxidation in several steps.", "ωB97M-V": 121.9, "PBE0-D3(BJ)": 108.9, "r²SCAN-D4": 73.2, "LC-ωPBE-D3(BJ)": 142.4, "ωB97M-V in C-PCM": 120.9}, {"member": "HO₂⁻, as an oxidant", "note": "Oxidation in several steps.", "ωB97M-V": 89.8, "PBE0-D3(BJ)": 76.3, "r²SCAN-D4": 35.0, "LC-ωPBE-D3(BJ)": 121.9, "ωB97M-V in C-PCM": 78.3}, {"member": "peracetic acid, as an oxidant", "note": "Oxidation in several steps. Its record lists a doubt.", "ωB97M-V": 105.7, "PBE0-D3(BJ)": 91.8, "r²SCAN-D4": 66.8, "LC-ωPBE-D3(BJ)": 127.4, "ωB97M-V in C-PCM": 119.4}], "agreement": {"margin": 4.0, "all methods": {"on_each_member's_sign": {"agree": 8, "disagree": 0}, "on_each_pair's_order": {"agree": 21, "disagree": 2, "too_close_to_tell": 5}}, "PBE0-D3(BJ) against ωB97M-V": {"on_each_member's_sign": {"agree": 8, "disagree": 0}, "on_each_pair's_order": {"agree": 25, "disagree": 0, "too_close_to_tell": 3}, "mean_difference": -3.4, "mean_absolute_difference_as_percent_of_the_mean_size": 6.5, "mean_absolute_difference_in_changes_between_members_as_percent_of_their_mean_size": 30.0}, "r²SCAN-D4 against ωB97M-V": {"on_each_member's_sign": {"agree": 8, "disagree": 0}, "on_each_pair's_order": {"agree": 23, "disagree": 2, "too_close_to_tell": 3}, "mean_difference": -20.7, "mean_absolute_difference_as_percent_of_the_mean_size": 17.4, "mean_absolute_difference_in_changes_between_members_as_percent_of_their_mean_size": 71.6}, "LC-ωPBE-D3(BJ) against ωB97M-V": {"on_each_member's_sign": {"agree": 8, "disagree": 0}, "on_each_pair's_order": {"agree": 25, "disagree": 0, "too_close_to_tell": 3}, "mean_difference": 20.6, "mean_absolute_difference_as_percent_of_the_mean_size": 16.8, "mean_absolute_difference_in_changes_between_members_as_percent_of_their_mean_size": 19.5}, "ωB97M-V in C-PCM against ωB97M-V": {"on_each_member's_sign": {"agree": 8, "disagree": 0}, "on_each_pair's_order": {"agree": 26, "disagree": 0, "too_close_to_tell": 2}, "mean_difference": 2.91, "mean_absolute_difference_as_percent_of_the_mean_size": 6.4, "mean_absolute_difference_in_changes_between_members_as_percent_of_their_mean_size": 31.1}}}, {"quantity": "the path's highest free energy above the separate reactants at 25 °C, in kJ/mol", "methods_and_checks": ["Each cluster is a free molecule, whose name gives the bond that breaks after a dash, or as atoms 1 and 2 of its SMILES, and one step's rate isn't a film's etch rate. The functionals' values are def2-TZVPD single points by PySCF 2.15.1, in SMD water unless another continuum is named, on B3LYP-D4's structures, which a learned potential proposed, and with B3LYP-D4's vibrations. Any CCSD(T) is Psi4 1.11's DLPNO, with MP2's correction to the basis limit and ωB97M-V's solvation. The separate reactants are the cluster alone, and the etchant with its waters, each at 1 mol/L but for water, which is pure. Every method's barrier is along the path whose top is the lowest found by ωB97M-V, though it may start from a minimum beside that path, and every method's highest free energy is on that same path, which needn't be the lowest by the other methods. These calculations missed their check against measurements. ωB97M-V's barriers are 13 kJ/mol (17%) off on average for molecules in water, and order 49 of 53 clearly different pairs rightly, but its differences are about as far off as the measured ones are large. Against films' etch rates it's 27 kJ/mol (30%) off for Si, Ge and their compounds, and 44 (54%) too low for metals' oxides. It orders only 24 of 35 clear pairs of films rightly, and wrongly makes nitride faster than silica in dilute HF, and Ge slower than Si in H₂O₂.", {"for": ["OH⁻"], "about": "Water's own path also runs in such a bath, so a barrier above water's doesn't mean that this etchant slows the step."}, {"for": ["H₂O₂, as an oxidant", "HO₂⁻, as an oxidant", "peracetic acid, as an oxidant"], "about": "In our oxidations by peroxides, ωB97M-V is on average 14 kJ/mol (about 12% of the barrier) above CCSD(T) at 100 highest saddles whose O–O is over 1.7 Å, by up to 49, but on average level with it at 292 shorter ones. So a barrier with a long O–O is probably too high, and its choice between two mechanisms with unlike O–O lengths is unreliable."}, {"for": ["H₂O₂, as an oxidant", "HO₂⁻, as an oxidant", "peracetic acid, as an oxidant"], "about": "The products' complex is the lowest oxidised form that was found, which may lie further steps beyond the last saddle."}], "members": [{"member": "water", "ωB97M-V": 155.4, "PBE0-D3(BJ)": 150.2, "r²SCAN-D4": 142.5, "LC-ωPBE-D3(BJ)": 167.8, "ωB97M-V in C-PCM": 167.6}, {"member": "OH⁻", "ωB97M-V": 75.0, "PBE0-D3(BJ)": 78.4, "r²SCAN-D4": 71.8, "LC-ωPBE-D3(BJ)": 92.6, "ωB97M-V in C-PCM": 68.3}, {"member": "HF", "ωB97M-V": 156.8, "PBE0-D3(BJ)": 157.5, "r²SCAN-D4": 150.2, "LC-ωPBE-D3(BJ)": 171.1, "ωB97M-V in C-PCM": 170.5}, {"member": "F⁻", "ωB97M-V": 130.4, "PBE0-D3(BJ)": 140.4, "r²SCAN-D4": 133.0, "LC-ωPBE-D3(BJ)": 155.0, "ωB97M-V in C-PCM": 129.6}, {"member": "HF₂⁻", "ωB97M-V": 148.7, "PBE0-D3(BJ)": 153.0, "r²SCAN-D4": 145.7, "LC-ωPBE-D3(BJ)": 170.3, "ωB97M-V in C-PCM": 152.4}, {"member": "H₂O₂, as an oxidant", "ωB97M-V": 121.9, "PBE0-D3(BJ)": 108.9, "r²SCAN-D4": 73.2, "LC-ωPBE-D3(BJ)": 142.4, "ωB97M-V in C-PCM": 120.9}, {"member": "HO₂⁻, as an oxidant", "ωB97M-V": 89.8, "PBE0-D3(BJ)": 76.3, "r²SCAN-D4": 35.0, "LC-ωPBE-D3(BJ)": 121.9, "ωB97M-V in C-PCM": 78.3}, {"member": "peracetic acid, as an oxidant", "ωB97M-V": 105.7, "PBE0-D3(BJ)": 91.8, "r²SCAN-D4": 66.8, "LC-ωPBE-D3(BJ)": 127.4, "ωB97M-V in C-PCM": 119.4}], "agreement": {"margin": 4.0, "all methods": {"on_each_member's_sign": {"agree": 8, "disagree": 0}, "on_each_pair's_order": {"agree": 21, "disagree": 2, "too_close_to_tell": 5}}, "PBE0-D3(BJ) against ωB97M-V": {"on_each_member's_sign": {"agree": 8, "disagree": 0}, "on_each_pair's_order": {"agree": 25, "disagree": 0, "too_close_to_tell": 3}, "mean_difference": -3.4, "mean_absolute_difference_as_percent_of_the_mean_size": 6.5, "mean_absolute_difference_in_changes_between_members_as_percent_of_their_mean_size": 30.0}, "r²SCAN-D4 against ωB97M-V": {"on_each_member's_sign": {"agree": 8, "disagree": 0}, "on_each_pair's_order": {"agree": 23, "disagree": 2, "too_close_to_tell": 3}, "mean_difference": -20.7, "mean_absolute_difference_as_percent_of_the_mean_size": 17.4, "mean_absolute_difference_in_changes_between_members_as_percent_of_their_mean_size": 71.6}, "LC-ωPBE-D3(BJ) against ωB97M-V": {"on_each_member's_sign": {"agree": 8, "disagree": 0}, "on_each_pair's_order": {"agree": 25, "disagree": 0, "too_close_to_tell": 3}, "mean_difference": 20.6, "mean_absolute_difference_as_percent_of_the_mean_size": 16.8, "mean_absolute_difference_in_changes_between_members_as_percent_of_their_mean_size": 19.5}, "ωB97M-V in C-PCM against ωB97M-V": {"on_each_member's_sign": {"agree": 8, "disagree": 0}, "on_each_pair's_order": {"agree": 26, "disagree": 0, "too_close_to_tell": 2}, "mean_difference": 2.91, "mean_absolute_difference_as_percent_of_the_mean_size": 6.4, "mean_absolute_difference_in_changes_between_members_as_percent_of_their_mean_size": 31.1}}}, {"quantity": "the free energy of the whole reaction with the neutral reagent, between separate molecules with no explicit water at 25 °C, in kJ/mol", "methods_and_checks": ["Each cluster is a free molecule, whose name gives the bond that breaks after a dash, or as atoms 1 and 2 of its SMILES, and one step's rate isn't a film's etch rate. The functionals' values are def2-TZVPD single points by PySCF 2.15.1, in SMD water unless another continuum is named, on B3LYP-D4's structures, which a learned potential proposed, and with B3LYP-D4's vibrations. Any CCSD(T) is Psi4 1.11's DLPNO, with MP2's correction to the basis limit and ωB97M-V's solvation. The separate reactants are the cluster alone, and the etchant with its waters, each at 1 mol/L but for water, which is pure.", "Against eight measured equilibria, ωB97M-V's net reactions are 28 kJ/mol (109%) too favourable for the four in which HF replaces a borate's OH, and 6 (47%) off on average for the rest.", {"for": ["HF"], "about": "Against the NBS tables (Wagman et al., J. Phys. Chem. Ref. Data 11, Suppl. 2, 1982), ωB97M-V in SMD hydrates a lone HF 14 kJ/mol (43%) too weakly, and a water 4 kJ/mol (16%) too strongly, which by itself makes the side with HF too high."}], "members": [{"member": "water", "ωB97M-V": -12.8, "PBE0-D3(BJ)": -2.8, "r²SCAN-D4": -12.7, "LC-ωPBE-D3(BJ)": -11.1, "ωB97M-V in C-PCM": -12.9}, {"member": "HF", "ωB97M-V": -38.7, "PBE0-D3(BJ)": -27.2, "r²SCAN-D4": -41.0, "LC-ωPBE-D3(BJ)": -35.8, "ωB97M-V in C-PCM": -38.7}, {"member": "H₂O₂, as an oxidant", "ωB97M-V": -367.7, "PBE0-D3(BJ)": -352.3, "r²SCAN-D4": -362.6, "LC-ωPBE-D3(BJ)": -368.2, "ωB97M-V in C-PCM": -366.8}, {"member": "peracetic acid, as an oxidant", "ωB97M-V": -371.0, "PBE0-D3(BJ)": -353.3, "r²SCAN-D4": -356.5, "LC-ωPBE-D3(BJ)": -372.6, "ωB97M-V in C-PCM": -368.2}], "agreement": {"margin": 4.0, "all methods": {"on_each_member's_sign": {"agree": 3, "disagree": 0, "too_close_to_tell": 1}, "on_each_pair's_order": {"agree": 5, "disagree": 1}}, "PBE0-D3(BJ) against ωB97M-V": {"on_each_member's_sign": {"agree": 3, "disagree": 0, "too_close_to_tell": 1}, "on_each_pair's_order": {"agree": 5, "disagree": 0, "too_close_to_tell": 1}, "mean_difference": 13.6, "mean_absolute_difference_as_percent_of_the_mean_size": 6.9, "mean_absolute_difference_in_changes_between_members_as_percent_of_their_mean_size": 1.9}, "r²SCAN-D4 against ωB97M-V": {"on_each_member's_sign": {"agree": 4, "disagree": 0}, "on_each_pair's_order": {"agree": 5, "disagree": 0, "too_close_to_tell": 1}, "mean_difference": 4.35, "mean_absolute_difference_as_percent_of_the_mean_size": 2.8, "mean_absolute_difference_in_changes_between_members_as_percent_of_their_mean_size": 3.9}, "LC-ωPBE-D3(BJ) against ωB97M-V": {"on_each_member's_sign": {"agree": 4, "disagree": 0}, "on_each_pair's_order": {"agree": 5, "disagree": 0, "too_close_to_tell": 1}, "mean_difference": 0.625, "mean_absolute_difference_as_percent_of_the_mean_size": 0.8, "mean_absolute_difference_in_changes_between_members_as_percent_of_their_mean_size": 1.1}, "ωB97M-V in C-PCM against ωB97M-V": {"on_each_member's_sign": {"agree": 4, "disagree": 0}, "on_each_pair's_order": {"agree": 5, "disagree": 0, "too_close_to_tell": 1}, "mean_difference": 0.9, "mean_absolute_difference_as_percent_of_the_mean_size": 0.5, "mean_absolute_difference_in_changes_between_members_as_percent_of_their_mean_size": 0.7}}}]}